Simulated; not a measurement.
{"formula": "Ba4Mn3ThO12", "space_group": "R-3m", "property": "orbital make-up of the electronic states", "method": {"name": "r²SCAN+U (U = 1.7 eV on Mn), with Löwdin's projections of the states", "program": "our DFT code", "known_error": "In our tests on eleven compounds of Cr to Ni, VASP's U, which acts on other orbitals than our DFT code's, gave the d states 1 to 9 points more of the valence edge, in one made the lowest empty state another band's, and moved the d states' centre up by up to 0.4 eV and the anion's p down by up to 0.6 in the five where those were compared, while another choice of orbitals often changes a share by 10 to 60% of itself."}, "notes": ["Our DFT code projects the states on free atoms' orbitals, made orthogonal by Löwdin's method, and our own script averages over energy, so counts and shares are approximate.", "A shell's centre is the mean energy of the middle 80% of its filled states, over all its element's atoms, and its marks are the means around their 10% and 90% points. Its count includes its share of the bonds, so a formally empty shell has one too.", "What a shell has below the lowest energy that is counted, as in the 2s bands of N, O and F, is left out, so its count can be short.", "Energies are from the valence-band top, and states are counted down to −12 eV, or −17 for Ba 5p. A shell may have gaps between its marks, so its centre is a mean and needn't be a level. Weight in a distant band can pull a mark far out, and the centre too.", "The U lowers the filled states of the shell that it acts on and raises the empty ones, so these figures depend on its size.", "The shares of the highest filled and the lowest empty state are means over any states that are degenerate with them. Those within 0.3 eV can differ, since a flatter band nearby can outweigh that state.", "In reality the 5f states of Th are much changed by spin–orbit coupling and by correlation, which are left out, so their figures are only a rough guide.", "The rest of the states lies in shells that aren't named, such as most elements' outer s, or in no orbital, as between the atoms. Most metals' empty p shells aren't projected on, so their neighbours' counts and shares take in part of that weight.", "The empty d shell of Ba is projected on for the shares, and not for the counts.", "The d shells of Ba and Th are wide enough to take in part of the neighbours' states, so their weight in the filled states can be too high.", "The f shell of Th is empty in the free atom, so its count is mixed in from other states, and its weight in the filled states depends much on the projection.", "These states are calculated without spin–orbit coupling, which would split Ba 5p, Th 5f and Th 6d.", "The remaining notes are on the crystal's structure and ground state.", "In our tests on oxides, the gap in r²SCAN with a U missed measured ones by 0.5 eV on average, and was about as often too wide as too narrow.", "r²SCAN+U can choose the wrong magnetic order, or give one to a crystal that really has none."], "values": {"filled_shells": {"Ba 5p": {"electrons_per_atom": 5.9, "centre_eV": -10.8, "lower_mark_eV": -11.0, "upper_mark_eV": -10.0}, "Mn 3d": {"electrons_per_atom": 4.8, "centre_eV": -3.46, "lower_mark_eV": -5.0, "upper_mark_eV": -0.8}, "Th 6d": {"electrons_per_atom": 1.6, "centre_eV": -2.73, "lower_mark_eV": -6.1, "upper_mark_eV": -1.1}, "Th 5f": {"electrons_per_atom": 0.8, "centre_eV": -1.67, "lower_mark_eV": -3.2, "upper_mark_eV": -0.6}, "O 2p": {"electrons_per_atom": 5.0, "centre_eV": -1.94, "lower_mark_eV": -4.2, "upper_mark_eV": -0.4}}, "shares_within_0.3_eV_of_the_valence_band_top_percent": {"O 2p": 90, "Mn 3d": 5, "Ba 5d": 2, "the rest": 3}, "shares_within_0.3_eV_of_the_conduction_band_bottom_percent": {"Mn 3d": 54, "O 2p": 33, "Ba 5d": 4, "Th 5f": 2, "Th 6d": 1, "the rest": 6}, "shares_of_the_highest_filled_state_percent": {"O 2p": 99, "the rest": 1}, "shares_of_the_lowest_empty_state_percent": {"Mn 3d": 57, "O 2p": 28, "Ba 5d": 7, "Th 6d": 2, "Th 5f": 1, "the rest": 4}}, "structure": {"cell": {"a": 5.834, "c": 29.235}, "sites": [["Ba", "6c", 0, 0, 0.2228], ["Ba", "6c", 0, 0, 0.3681], ["Mn", "3a", 0, 0, 0], ["Mn", "6c", 0, 0, 0.0857], ["Th", "3b", 0, 0, 0.5], ["O", "18h", 0.1462, 0.8538, 0.9589], ["O", "18h", 0.155, 0.845, 0.1199]], "relaxed_in": "r²SCAN+U (U = 1.7 eV on Mn)", "starting_structure": "a guess, made by putting other elements into another crystal's structure, and relaxing or resizing it with learned potentials"}, "ground_state": {"method": "r²SCAN+U", "program": "our DFT code", "energy_above_hull_meV_per_atom": 10, "magnetic_order": "antiferromagnetic"}, "notes_on_the_results": {"notes": ["The highest energy at which Ba 5p holds most of the states is −10.46 eV, and the next band begins 4.95 eV above that."]}, "run_times": {"this_property": ["Our DFT code, r²SCAN+U single point with density of states, 2 runs (40 atoms, 75 k-points, 600-point k-mesh for the density of states, spin-polarised): 5.2 to 14 min each on 16 vCPUs.", "Of these, the runs added for the analysis of the shells (methods run: r²SCAN+U) used 3.8 vCPU-hours.", "Of these, the runs added for the analysis of the band edges (methods run: r²SCAN+U) used 82 vCPU-minutes.", "A calculation may also rest on runs that weren't added for it."]}}